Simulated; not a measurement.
{"material": "amorphous SiO₂/largely crystalline HfO₂ with an oxide layer of 75% Mo and 25% Ba", "family": "dipole layers between amorphous silica and largely crystalline hafnia", "design": {"dopant": "Mo", "codopant": "Ba", "share": 25}, "added_cations_1e14_per_cm2": {"Ba": 1.81, "Mo": 5.44}, "method": "Learned potentials made this structure. NEP89 quenched the two films, and PET-MAD relaxed them, and then, with every mass set to 25 u, melted the middle of the stack at 5000 K, held it at 3200 K for 4.5 ps, cooled it to 1400 K in 9 ps and then to 100 K, and relaxed it. r²SCAN at 500 eV (PAW, Γ point, dipole correction) then relaxed it for up to 12 steps, towards 0.12 eV/Å. Atoms tagged 0 stayed where the potentials put them, and those tagged 2 moved as one body. The undoped stacks' and crystalline oxides' values were calculated beforehand in the DFT code, with the same PAW files. A threshold shift is the vacuum step of a blank, which is the same stack with a layer of HfO₂, less this stack's.", "check_against_measurements": "This method missed its check: for six elements, differences between mean shifts were 0.32 V off, where 0.25 was allowed and predicting no change gives 0.44. That supports a large change's direction, and not its size. The other quantities are unchecked. No measured shift was compared for Ba. No measured shift was compared for Mo.", "limits": "There is no silicon channel, gate metal or fixed charge, and the layer was put at the interface by hand. The potentials have no explicit long-range electrostatics. PET-MAD's energies favour large dipoles more than r²SCAN's do, so it probably exaggerates differences between layers. The slab's free faces can set its gap. The melt's height is fixed by an assumed volume for each oxide, which the added thickness mostly repeats.", "note": "This is one small glass. Its step scatters from glass to glass by 0.6 to 1.2 V, depending on the layer, so only the mean of many is a prediction. A state's shares are as the DFT code divides it among the atoms, and another division would give other shares.", "zero_of_the_shifts": "The blank only adds HfO₂ to HfO₂, which should shift nothing, yet its vacuum step lies 0.26 ± 0.05 V from that of the stack with no layer, for an unknown cause. So the zero of these shifts is unsure by about that much, and those from the blank were mostly more negative than the measured ones.", "threshold_shift_of_all_cells_V": {"mean": -0.727, "standard_error": 0.089, "cells": 125, "mean_from_the_stack_with_no_layer": -0.458}, "r2SCAN": {"vacuum_step_hafnia_less_silica_eV": -1.641, "slab_gap_eV": 2.104, "highest_filled_state_shares": {"Si": 0.03, "O": 0.95, "Hf": 0.01, "Mo": 0.01, "Ba": 0.01}, "lowest_empty_state_shares": {"Si": 0.0, "O": 0.35, "Hf": 0.05, "Mo": 0.6, "Ba": 0.0}, "threshold_shift_V": 0.133, "largest_force_left_eV_per_angstrom": 0.104, "dopants": {"Ba": {"effective_coordination_number": 5.56, "oxygen_bond_angstrom": 2.747, "share_of_its_oxygens_on_Si": 0.27, "share_of_its_oxygens_on_Hf": 0.18}, "Mo": {"effective_coordination_number": 4.34, "oxygen_bond_angstrom": 1.834, "share_of_its_oxygens_on_Si": 0.07, "share_of_its_oxygens_on_Hf": 0.64}}, "Si_O_Si_bridges": 46, "oxygens_on_one_Si": 4, "O_O_bonds": 0}, "structure_from_the_learned_potentials": {"cell_angstrom": [10.5, 10.5, 31.0], "elements": "Si O O O O O O Si O Si O O Si O Si Si O O O O O O O Si O Si Si Si O Si O O Si O Si O O O Si Si O O O O O O Si Si O O O O O O Si Si O O O O O Si Si O O O O Si O Si O Si O Hf Hf O Hf Hf Hf O O Hf Hf O O Hf Hf O Hf O O O O O O O Hf O Hf Hf O O O Hf O O O O O O Hf O O Hf O O O Hf O O O Hf O O O Hf O Hf O O O O O O O Hf Hf O Hf Hf O O O O O O Mo O O O O O Mo Mo Mo O O O Ba O O O O O O O Mo O O O Mo Ba", "tags": "0001010101010001011001101010100111000001011010011110001100101100101111101222212122212212112121222111122122112211111112222221122111212121122121111111111111111111111111111111", "positions_angstrom": [[4.192, 7.309, 6.524], [10.113, 2.678, 7.2], [5.676, 0.878, 5.402], [4.418, 4.332, 12.46], [7.445, 2.252, 6.907], [4.398, 6.958, 12.485], [2.158, 2.069, 6.678], [5.394, 8.167, 12.011], [2.629, 6.923, 6.296], [0.748, 2.555, 12.497], [1.363, 6.406, 8.624], [2.649, 5.615, 10.916], [7.486, 5.762, 8.858], [6.693, 7.176, 8.745], [5.198, 10.013, 6.221], [8.944, 0.224, 9.938], [8.448, 8.192, 6.657], [7.727, 5.562, 10.446], [9.173, 7.811, 10.823], [10.499, 6.681, 6.257], [5.989, 3.708, 5.534], [3.511, 2.704, 10.787], [1.332, 7.907, 10.758], [3.377, 1.341, 7.474], [10.367, 9.305, 12.57], [1.363, 6.176, 6.996], [9.482, 0.178, 12.877], [5.959, 2.256, 6.284], [4.257, 10.178, 15.16], [1.162, 3.162, 7.36], [6.44, 9.789, 7.242], [8.874, 6.028, 12.763], [1.374, 6.343, 10.252], [10.447, 10.061, 10.07], [8.837, 1.728, 7.504], [5.156, 6.067, 6.164], [8.263, 9.516, 9.06], [6.666, 4.734, 7.904], [5.213, 7.354, 9.362], [10.375, 5.377, 12.63], [4.788, 8.552, 5.618], [4.216, 1.512, 13.017], [4.994, 5.932, 10.167], [4.737, 2.256, 7.384], [5.097, 9.488, 12.837], [1.644, 3.34, 8.915], [6.424, 5.077, 6.31], [4.928, 0.269, 13.8], [8.565, 0.453, 11.529], [2.184, 3.063, 13.099], [0.873, 6.001, 13.694], [8.926, 6.031, 8.175], [8.643, 1.626, 9.112], [3.774, 10.405, 6.89], [3.65, 2.879, 12.388], [8.161, 6.736, 11.516], [4.245, 7.67, 8.121], [7.83, 5.786, 5.809], [5.079, 8.53, 10.451], [1.404, 4.589, 6.673], [0.172, 5.576, 10.992], [10.484, 8.735, 11.022], [8.938, 6.659, 6.664], [8.978, 0.225, 6.892], [0.124, 1.273, 13.232], [2.813, 1.052, 8.971], [10.208, 3.747, 12.675], [2.236, 2.232, 9.929], [1.039, 1.988, 10.988], [4.127, 5.664, 11.533], [6.906, 7.598, 12.087], [8.029, 9.513, 7.45], [6.056, 1.151, 16.632], [9.552, 1.579, 25.172], [4.305, 9.412, 24.071], [0.806, 7.974, 25.595], [6.054, 1.577, 25.172], [4.122, 3.328, 19.825], [9.552, 6.828, 25.17], [6.669, 1.627, 19.512], [2.554, 8.296, 23.778], [7.802, 9.415, 24.074], [2.554, 6.825, 25.168], [4.358, 9.703, 21.967], [0.8, 5.533, 25.537], [0.804, 4.162, 24.069], [9.68, 5.942, 21.508], [7.798, 5.535, 25.544], [2.473, 5.823, 21.559], [9.332, 7.391, 19.817], [7.805, 2.728, 25.598], [2.275, 0.096, 16.853], [6.054, 3.048, 23.782], [8.435, 3.423, 18.075], [7.805, 7.977, 25.598], [4.303, 7.974, 25.596], [7.802, 4.165, 24.072], [7.636, 5.977, 17.894], [6.798, 0.044, 18.226], [6.06, 0.634, 21.472], [7.85, 9.528, 21.93], [2.554, 3.045, 23.777], [4.302, 2.724, 25.596], [4.364, 8.549, 19.87], [7.799, 0.286, 25.546], [9.542, 0.326, 23.587], [5.652, 6.445, 16.345], [4.065, 6.978, 21.162], [0.806, 2.724, 25.596], [2.549, 0.321, 23.586], [2.666, 0.329, 21.419], [7.757, 4.433, 21.852], [8.67, 9.996, 19.725], [5.581, 5.811, 18.218], [0.751, 10.137, 21.872], [7.369, 8.465, 18.262], [7.832, 6.988, 21.713], [0.804, 9.412, 24.07], [9.552, 8.3, 23.783], [6.049, 0.325, 23.586], [0.8, 0.283, 25.539], [4.304, 4.163, 24.069], [2.55, 5.571, 23.585], [10.325, 3.609, 15.806], [6.376, 0.9, 14.067], [6.054, 6.826, 25.171], [6.048, 5.574, 23.584], [6.063, 5.698, 21.499], [4.196, 7.321, 18.262], [4.326, 4.469, 21.881], [4.304, 0.283, 25.542], [2.421, 4.548, 19.986], [6.055, 8.299, 23.783], [4.418, 1.708, 21.204], [9.541, 5.575, 23.585], [7.955, 3.15, 20.13], [9.4, 0.38, 21.445], [9.553, 3.05, 23.783], [2.554, 1.576, 25.169], [4.598, 8.206, 16.349], [4.303, 5.532, 25.541], [6.231, 7.05, 19.936], [1.9, 2.099, 20.697], [0.768, 4.402, 21.967], [4.858, 9.765, 17.79], [8.007, 2.72, 15.356], [7.882, 8.274, 20.149], [3.544, 2.309, 15.84], [2.98, 7.474, 15.667], [10.365, 5.568, 17.485], [6.069, 4.327, 19.922], [4.299, 4.345, 18.096], [0.757, 3.353, 20.015], [7.591, 1.091, 15.478], [9.223, 4.502, 16.787], [8.321, 5.735, 15.543], [6.072, 9.666, 20.07], [9.825, 2.068, 20.324], [2.272, 4.833, 15.716], [3.821, 1.754, 18.527], [9.692, 4.551, 20.036], [8.736, 0.008, 14.284], [6.718, 8.55, 15.724], [0.978, 3.185, 18.353], [0.869, 6.958, 21.504], [7.787, 1.711, 21.738], [7.772, 7.263, 16.489], [9.308, 8.039, 16.459], [8.392, 0.372, 16.942], [2.763, 9.631, 19.891], [3.762, 0.952, 16.887], [0.919, 8.615, 15.035]]}, "structure_after_r2SCAN": {"cell_angstrom": [10.5, 10.5, 31.0], "elements": "Si O O O O O O Si O Si O O Si O Si Si O O O O O O O Si O Si Si Si O Si O O Si O Si O O O Si Si O O O O O O Si Si O O O O O O Si Si O O O O O Si Si O O O O Si O Si O Si O Hf Hf O Hf Hf Hf O O Hf Hf O O Hf Hf O Hf O O O O O O O Hf O Hf Hf O O O Hf O O O O O O Hf O O Hf O O O Hf O O O Hf O O O Hf O Hf O O O O O O O Hf Hf O Hf Hf O O O O O O Mo O O O O O Mo Mo Mo O O O Ba O O O O O O O Mo O O O Mo Ba", "tags": "0001010101010001011001101010100111000001011010011110001100101100101111101222212122212212112121222111122122112211111112222221122111212121122121111111111111111111111111111111", "positions_angstrom": [[4.192, 7.309, 6.524], [10.113, 2.678, 7.2], [5.676, 0.878, 5.402], [4.439, 4.33, 12.453], [7.445, 2.252, 6.907], [4.462, 6.962, 12.483], [2.158, 2.069, 6.678], [5.443, 8.174, 11.986], [2.629, 6.923, 6.296], [0.764, 2.568, 12.496], [1.363, 6.406, 8.624], [2.678, 5.639, 10.93], [7.486, 5.762, 8.858], [6.693, 7.176, 8.745], [5.198, 10.013, 6.221], [8.957, 0.224, 9.919], [8.448, 8.192, 6.657], [7.75, 5.566, 10.442], [9.218, 7.818, 10.781], [10.499, 6.681, 6.257], [5.989, 3.708, 5.534], [3.519, 2.722, 10.77], [1.375, 7.924, 10.733], [3.377, 1.341, 7.474], [10.426, 9.328, 12.515], [1.363, 6.176, 6.996], [9.529, 0.182, 12.844], [5.959, 2.256, 6.284], [4.354, 10.159, 15.104], [1.162, 3.162, 7.36], [6.44, 9.789, 7.242], [8.919, 6.059, 12.742], [1.405, 6.353, 10.248], [10.468, 10.071, 10.013], [8.837, 1.728, 7.504], [5.156, 6.067, 6.164], [8.263, 9.516, 9.06], [6.666, 4.734, 7.904], [5.213, 7.354, 9.362], [10.409, 5.39, 12.617], [4.788, 8.552, 5.618], [4.204, 1.494, 12.977], [5.011, 5.93, 10.164], [4.737, 2.256, 7.384], [5.166, 9.505, 12.797], [1.644, 3.34, 8.915], [6.424, 5.077, 6.31], [4.99, 0.29, 13.745], [8.605, 0.458, 11.509], [2.204, 3.075, 13.088], [0.921, 6.014, 13.667], [8.926, 6.031, 8.175], [8.643, 1.626, 9.112], [3.774, 10.405, 6.89], [3.664, 2.883, 12.37], [8.206, 6.75, 11.487], [4.245, 7.67, 8.121], [7.83, 5.786, 5.809], [5.08, 8.535, 10.439], [1.404, 4.589, 6.673], [0.206, 5.583, 10.983], [10.521, 8.751, 10.972], [8.938, 6.659, 6.664], [8.978, 0.225, 6.892], [0.148, 1.284, 13.236], [2.813, 1.052, 8.971], [10.227, 3.762, 12.664], [2.243, 2.235, 9.925], [1.057, 1.987, 10.994], [4.159, 5.669, 11.538], [6.958, 7.627, 12.047], [8.029, 9.513, 7.45], [6.122, 1.138, 16.551], [9.719, 1.581, 25.026], [4.471, 9.414, 23.925], [0.972, 7.975, 25.449], [6.22, 1.579, 25.026], [4.31, 3.293, 19.674], [9.719, 6.83, 25.025], [6.781, 1.627, 19.391], [2.721, 8.297, 23.632], [7.969, 9.417, 23.928], [2.72, 6.827, 25.022], [4.522, 9.685, 21.819], [0.966, 5.534, 25.391], [0.97, 4.163, 23.923], [9.841, 5.933, 21.361], [7.965, 5.537, 25.398], [2.652, 5.793, 21.409], [9.499, 7.388, 19.688], [7.971, 2.729, 25.452], [2.372, 0.039, 16.775], [6.22, 3.049, 23.636], [8.562, 3.428, 17.961], [7.971, 7.978, 25.452], [4.469, 7.975, 25.451], [7.968, 4.167, 23.926], [7.806, 5.974, 17.785], [6.916, 0.038, 18.104], [6.202, 0.624, 21.335], [8.021, 9.509, 21.785], [2.72, 3.047, 23.631], [4.468, 2.726, 25.45], [4.524, 8.537, 19.714], [7.965, 0.288, 25.4], [9.708, 0.328, 23.441], [5.82, 6.414, 16.217], [4.24, 6.95, 21.022], [0.972, 2.725, 25.45], [2.715, 0.323, 23.44], [2.81, 0.299, 21.272], [7.942, 4.442, 21.71], [8.834, 9.969, 19.592], [5.755, 5.773, 18.075], [0.904, 10.11, 21.742], [7.517, 8.465, 18.129], [7.988, 7.004, 21.585], [0.97, 9.413, 23.924], [9.718, 8.302, 23.637], [6.215, 0.326, 23.44], [0.966, 0.284, 25.393], [4.47, 4.164, 23.923], [2.716, 5.573, 23.439], [10.424, 3.574, 15.68], [6.413, 0.98, 13.992], [6.22, 6.827, 25.025], [6.214, 5.576, 23.439], [6.217, 5.699, 21.357], [4.356, 7.263, 18.142], [4.49, 4.459, 21.751], [4.47, 0.284, 25.396], [2.599, 4.497, 19.846], [6.221, 8.3, 23.637], [4.552, 1.693, 21.093], [9.707, 5.577, 23.44], [8.109, 3.138, 19.989], [9.562, 0.381, 21.291], [9.719, 3.051, 23.637], [2.72, 1.578, 25.023], [4.739, 8.156, 16.244], [4.469, 5.533, 25.395], [6.405, 7.05, 19.802], [2.001, 2.055, 20.592], [0.94, 4.377, 21.817], [4.968, 9.72, 17.706], [8.066, 2.761, 15.256], [8.047, 8.26, 20.036], [3.612, 2.269, 15.778], [3.141, 7.42, 15.559], [10.542, 5.553, 17.327], [6.239, 4.326, 19.8], [4.486, 4.29, 17.948], [0.919, 3.341, 19.886], [7.662, 1.129, 15.381], [9.354, 4.506, 16.659], [8.478, 5.734, 15.447], [6.239, 9.647, 19.948], [9.968, 2.059, 20.178], [2.359, 4.783, 15.702], [3.924, 1.705, 18.455], [9.874, 4.54, 19.89], [8.743, -0.015, 14.219], [6.851, 8.545, 15.608], [1.14, 3.157, 18.224], [1.042, 6.923, 21.366], [7.941, 1.693, 21.6], [7.926, 7.288, 16.395], [9.464, 8.041, 16.314], [8.479, 0.427, 16.851], [2.901, 9.587, 19.761], [3.85, 0.906, 16.81], [1.082, 8.541, 14.888]]}, "run_times": ["melt and quench of 2 cells with the learned potential PET-MAD, 64 runs (172 atoms): 2,215 to 5,011 s each on 4 vCPUs (AMD EPYC, Intel Xeon).", "r²SCAN relaxation, 128 runs (172 atoms): 112 to 2,247 s each on 16 vCPUs (AMD EPYC, Intel Xeon).", "HSE06 single point, 4 runs (172 atoms): 556 to 752 s each on 16 vCPUs (AMD EPYC, Intel Xeon)."]}